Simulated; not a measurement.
{"formula": "KLi2CeSb2", "space_group": "P-3m1", "property": "refractive index and optical absorption", "method": {"name": "r²SCAN+rVV10 by independent particles, moved to HSE06's gap, without excitons, local fields, phonons or spin–orbit coupling", "program": "dft", "known_error": "We have no test on magnets, and in our tests on 54 other crystals with direct gaps over 1.2 eV, it missed the refractive index measured below the gap by 3% on average."}, "notes": ["In a magnet one shift for all transitions is crude, and those within an ion's own shell, which colour many such crystals, are missing. If p, d or f levels of Sb form a band edge, spin–orbit coupling mixes them, which can brighten a weak or forbidden transition, though not one that parity forbids, and can shrink the spread between polarisations. r²SCAN+rVV10 misplaces the f levels of Ce, so the transitions from or to them are unreliable.", "Spin–orbit coupling, which is left out, splits a partly filled f shell, and may change the gap and this spectrum markedly.", "The onsets share the error of HSE06's gap. We have no test on such magnets, and in our tests on 44 magnetic insulators of 3d metals HSE06 missed the measured gap by 0.7 eV on average.", "The remaining notes are on the crystal's structure and ground state.", "r²SCAN leaves the 4f electron of trivalent Ce at the Fermi level, which can make an insulator a metal. A partly filled 4f shell has several states in r²SCAN, and a calculation can end in one that is up to 0.1 eV per atom above the lowest.", "In our tests on intermetallic compounds and pnictides of trivalent Ce, HSE06 narrowed the gap in over a third, and widened it in most others. So the gap in r²SCAN+rVV10 can be too wide as well as too narrow.", "r²SCAN+rVV10 can choose the wrong magnetic order, or give one to a crystal that really has none."], "caution": "Some of these results are doubtful; see the notes after them.", "structure": {"cell": {"a": 4.736, "c": 8.761}, "sites": [["K", "1a", 0, 0, 0], ["Li", "2d", "1/3", "2/3", 0.2589], ["Ce", "1b", 0, 0, 0.5], ["Sb", "2d", "1/3", "2/3", 0.711]], "relaxed_in": "r²SCAN+rVV10", "starting_structure": "a calculated one, made by putting other elements into a structure from the Materials Project or the Crystallography Open Database and relaxing it with the learned potential PET-OMat"}, "values": {"refractive_index_at_long_wavelengths": 2.96, "electronic_permittivity": 8.79, "refractive_index_at_589_nm": 4.26, "refractive_index_at_589_nm_by_polarisation": {"across c": 4.26, "along c": 4.27}, "birefringence_at_long_wavelengths": 0.129, "birefringence_at_589_nm": 0.132, "abbe_number": null, "onset_of_direct_absorption_at_1_per_μm_eV": 1.41, "onset_above_band_gap_eV": 0.23, "onset_of_direct_absorption_at_10_per_μm_eV": 2.07, "direct_absorption_at_589_nm_per_μm": 13, "efficiency_of_an_ideal_solar_cell_0.5_μm_thick_by_direct_absorption_percent": 21.4}, "ground_state": {"method": "r²SCAN+rVV10", "program": "dft", "energy_above_hull_meV_per_atom": 0, "magnetic_order": "antiferromagnetic"}, "notes_on_the_results": {"notes": ["Every transition is moved up by 0.47 eV, which makes the least direct gap 1.29 eV, as in HSE06. The band gap in HSE06 is 1.17 eV, and without phonons nothing is absorbed between the two.", "The transition across r²SCAN+rVV10's least direct gap is weak: its Kane energy 2|p|²/m is 0.05 eV, as a mean over polarisations (0.08 across c and 0.00 along c). That is summed over the 2 transitions within about 0.03 eV of the lowest. The first transition at that point whose mean Kane energy is 1 eV or more lies 0.86 eV higher.", "Some polarisation reaches 1 per μm at 1.36 eV, but from 1.65 to 1.85 eV none does, and only at 1.91 eV do they all. By axis, it is first reached at 1.36 eV across c and 1.87 eV along c. In between, the strongest absorption falls back to 0.79 per μm, at 1.70 eV.", "Up to 8 eV, the mean ε₂, smoothed by 0.1 eV, has peaks of 0.39 at 1.5 eV, 16 at 2.6 eV and 10 at 4.4 eV.", "Light of 589 nm lies above the direct gap, so the index there is the real part of a complex one, which we haven't tested and which can change fast with the wavelength. The mean index rises by 0.4218 from 656 to 486 nm, for an Abbe number of 7.7, which doesn't count, since the crystal absorbs at or near those wavelengths.", "Sunlight (AM1.5G) offers 41.3 mA/cm² above the band gap of 1.17 eV, of which a film 500 nm thick on a mirror, with no reflection at its front, absorbs 26.7 by direct transitions. With only the radiative loss of a perfect absorber with that gap, a film's efficiency would be 21.4%.", "The order of its spins splits polarisations that the given structure makes alike, so the spread of the onsets is unsure, and the birefringence may owe something to that order.", "A weaker band lies below the main absorption, and the onset at 1 per μm may be either's."]}, "run_times": {"this_property": ["HSE06 single point with band energies (12 atoms, 45 k-points, bands at 8 k-points, spin-polarised): 13 min on 16 vCPUs (AMD EPYC).", "HSE06 single point with band energies (12 atoms, 45 k-points, bands at 8 k-points, spin-polarised): 3.5 min on 32 vCPUs (Intel Xeon).", "PBEsol+U single point, 2 runs (12 atoms, 12 k-points, spin-polarised): 9 s to 2.0 min each on 4 vCPUs.", "PBEsol+U search for the lowest filling of the orbitals (12 atoms, 12 k-points, spin-polarised, light settings): 24 s on 4 vCPUs (AMD EPYC).", "r²SCAN+rVV10 single point with independent-particle optics, 2 runs (12 atoms, 144 k-points, spin-polarised): 51 s (1 k-point for the optics, 43 empty bands) and 11 min (85 empty bands, k·p interpolation between the k-points) on 16 vCPUs (AMD EPYC).", "Together these used 8.6 vCPU-hours."]}}